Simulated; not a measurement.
{"formula": "SrAgVO4", "space_group": "P2_1/m", "property": "Bader charges", "method": {"name": "r²SCAN, with Bader's analysis of the density", "program": "our DFT code", "known_error": "In our tests on over 100 crystals, our DFT code's and VASP's mean charges of an element differed by 0.01 e in the median, and by about 0.3 e at most, in perchlorates, where our DFT code's match a calculation with all the electrons."}, "notes": ["Sites are numbered by element in the order of the structure's list, and are given only where an element's atoms differ by 0.05 e or more.", "A Bader charge is not an oxidation state: in a salt it's usually smaller, and in an alloy it also counts how the atoms share the space.", "Our own script averages the atoms' charges, and gives any maximum of the density on a bond between two like atoms of a non-metal or metalloid to those atoms.", "The remaining notes are on the crystal's structure and ground state.", "r²SCAN puts Cu's and Ag's filled d levels too high, so such a compound's gap is typically 0.8 to 1.5 eV too narrow, and can close."], "values": {"mean_charges_e": {"Ag": 0.68, "Sr": 1.66, "V": 2.22, "O": -1.14}, "charges_of_unlike_sites_e": {"O1": -1.18, "O2": -1.11, "O3": -1.13}, "mean_basin_volumes_Å3": {"Ag": 18.4, "Sr": 17.6, "V": 7.2, "O": 15.5}}, "structure": {"cell": {"a": 5.577, "b": 5.825, "c": 7.035, "beta": 113.17}, "sites": [["Ag", "2e", 0.0953, 0.25, 0.4869], ["Sr", "2e", 0.2945, 0.25, 0.0609], ["V", "2e", 0.7223, 0.25, 0.6839], ["O", "2e", 0.4956, 0.25, 0.7967], ["O", "2e", 0.6076, 0.25, 0.4219], ["O", "4f", 0.0729, 0.5194, 0.2211]], "relaxed_in": "r²SCAN", "starting_structure": "a calculated one from the Alexandria database"}, "ground_state": {"method": "r²SCAN", "program": "our DFT code", "energy_above_hull_meV_per_atom": 66, "magnetic_order": "none"}, "run_times": {"this_property": ["Our DFT code, r²SCAN single point with Bader charges (14 atoms, 192 k-points): 29 s on 4 vCPUs (AMD EPYC)."]}}